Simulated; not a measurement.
{"title": "On bare MgO(100), SOBr₂ hands one Br to one Mg atom, while the rest of it bonds to an O atom", "sort": "barrier of a ligand's transfer to an oxide", "process": "A model of a step in thermal atomic layer etching. Materials and reagents are varied systematically, so this pair needn't be a known or workable etch.", "equation": "O* + SOBr₂ → O–SOBr* + Br*", "notation": "A star marks what is bound to the surface. Each gas is the one written molecule, though some would condense or form dimers, as those of Al and Ga do strongly.", "surface": "bare MgO(100). The reacting atom is one of the top Mg atoms, chosen for its low coordination. It starts with 5 O as neighbours. Only paths that hand the ligand to that atom were searched.", "series": [{"series": "On oxides, SOBr₂ hands one Br to a metal atom, while the rest of it bonds to an O atom", "what_changes": "the surface", "here": "bare MgO(100)"}, {"series": "On the (100) face of a rock-salt oxide, SOBr₂ hands one Br to a metal atom, while the rest of it bonds to an O atom", "what_changes": "the compound", "here": "MgO"}], "method": {"slab": "The slab was cut from the bulk crystal, with 3 planes, of which the lowest is held. Its back is bare and relaxed. For this record DFT relaxed all but the 32 held atoms of the slab's 96 (Mg₄₈O₄₈), in a periodic cell of 11.87 by 11.87 Å at 90° (1.41 nm²) that is 20 Å high.", "dft": "Plane-wave PAW DFT, with a cutoff of 540 eV (around which the plane waves fade out), the Γ point alone, Gaussian smearing of 0.02 eV and a dipole correction. Each gas is one molecule in a box, at the same cutoff. Structures were converged on r²SCAN+rVV10's own forces, to 0.03 eV/Å unless a doubt says otherwise, by our optimiser, in which a learned potential only chooses the next point. Each energy is then a single point with a search for lower electronic states, magnetic ones included. The values in HSE06-D3(BJ), rev-vdW-DF2, RPBE and ωB97M-V are such single points on r²SCAN+rVV10's structures, and not those methods' own minima or saddles. RPBE has no dispersion term, so can put a state that dispersion binds, as it does a large adsorbed molecule, far too high.", "search": "Paths were searched with the potential PET-MAD (PET-MAD-S 1.6, learned from r²SCAN without spin), with D3(BJ) added. From 16 choices of reacting atoms it relaxed 206 poses with the bonds half made, tried to climb from 23 of them to saddles, and drove the bonds from 20 other starts, and found 30 paths, repeats included. The choices were of these sorts: S goes to a bridging O of the same Mg atom; S goes to a bridging O that isn't bonded to that Mg atom. 3 of the lowest paths were then tried in DFT. The record gives one that runs downhill from the gas if there is one, and otherwise the lowest, preferring those without side reactions. Each saddle has a negative curvature in DFT, and was followed down on both sides. A lower path, or another reaction altogether, may exist. Any barrier between the gas and the path's start wasn't searched for in DFT.", "zero_point_terms": "They are harmonic, from the vibrations of 16 atoms at and around the reacting bonds, with all the others held.", "warnings": "The optimiser's points go through the program's interface for dynamics, which can warn of a trajectory's energy whenever the search jumps to an unrelated structure. A real change of electronic state at a given structure shows against its single point, and is then listed as a doubt."}, "known_errors": ["This sort of step hasn't been checked against measurements on surfaces.", "A search with twice the effort and another seed led DFT to a highest saddle or a product over 0.1 eV lower in 8 of 28 repeated cases (by up to 1.19 eV), and to another sort of outcome in 3. On bare oxides alone, it found a lower one in 4 of 7. A finer k-mesh changed 14 cases' energies by 0.003 eV on average (0.4% of their mean size), and by at most 0.01.", "Molecules and crystals passed our check of the changes between like cases, against measured or tabulated enthalpies, which include the vibrations that these energies lack. r²SCAN+rVV10's mean errors, with their shares of the enthalpies' mean size, were 0.17 eV (5%) for 19 sublimations of halides, 0.10 eV (9%) for 13 gaseous dimers and adducts, 0.31 eV (33%) for 9 gas reactions that each exchange two to four F for Cl (half of it from InF₃ alone) and 0.33 eV (35%) for 4 reactions that form gaseous acetylacetonates. In the first two groups its values mostly lie above the enthalpies. On r²SCAN+rVV10's structures the four shares were 4, 8, 50 and 52% in HSE06-D3(BJ); 11, 10, 39 and 46% in rev-vdW-DF2; 43, 42, 41 and 53% in RPBE; 4, 5, 35 and 24% in ωB97M-V.", "Energies are electronic ones, extrapolated to no smearing, with no zero-point, thermal or entropy terms and no spin–orbit coupling. They hold for this slab and coverage, and the slab's size wasn't varied for this case.", "Products in which the halogen has also taken the site of one of the surface's O weren't sought, so the series leave out the few that turned up. "], "reacting_bonds": {"site_and_mechanism": "S goes to a bridging O that isn't bonded to that Mg atom", "bonds_to_form": ["Br100–Mg74", "S97–O81"], "bonds_to_break": ["S97–Br100"]}, "outcome": "Two saddles were found on the path.", "values": [{"quantity": "barrier", "definition": "The energy of saddle 2 less that of intermediate 1. It's the path's largest rise from a minimum to a later saddle.", "eV": {"r²SCAN+rVV10": 0.62, "HSE06-D3(BJ)": 0.56, "rev-vdW-DF2": 0.62, "RPBE": 0.48, "ωB97M-V": 0.42}, "agreement": "The slab's 4 methods with dispersion span 0.20 eV, or 32% of r²SCAN+rVV10's value.", "zero_point_term_to_add_eV": {"r²SCAN+rVV10": 0.0}}, {"quantity": "saddle's energy from the gas", "definition": "The energy of saddle 1 less that of the reactants apart. It's negative where the saddle lies below the gas's level.", "eV": {"r²SCAN+rVV10": -0.65, "HSE06-D3(BJ)": -0.78, "rev-vdW-DF2": -0.53, "RPBE": 0.26, "ωB97M-V": -0.31}, "agreement": "The slab's 4 methods with dispersion agree on the sign, and span 0.47 eV, or 72% of r²SCAN+rVV10's value. RPBE, without dispersion, has the opposite sign to r²SCAN+rVV10.", "zero_point_term_to_add_eV": {"r²SCAN+rVV10": -0.01}}, {"quantity": "reverse barrier", "definition": "The energy of saddle 1 less that of intermediate 1. It's the largest such rise on the way back from the path's end.", "eV": {"r²SCAN+rVV10": 1.17, "HSE06-D3(BJ)": 1.37, "rev-vdW-DF2": 0.93, "RPBE": 0.85, "ωB97M-V": 1.48}, "agreement": "The slab's 4 methods with dispersion span 0.55 eV, or 47% of r²SCAN+rVV10's value.", "zero_point_term_to_add_eV": {"r²SCAN+rVV10": -0.04}}, {"quantity": "adsorption energy", "definition": "The energy of intermediate 1 less that of the reactants apart. It's negative where the gas binds. That state is a chemically bound adduct, with S97–O81 formed. Only places near the reacting sites were searched.", "eV": {"r²SCAN+rVV10": -1.81, "HSE06-D3(BJ)": -2.15, "rev-vdW-DF2": -1.45, "RPBE": -0.59, "ωB97M-V": -1.79}, "agreement": "The slab's 4 methods with dispersion agree on the sign, and span 0.70 eV, or 39% of r²SCAN+rVV10's value. RPBE, without dispersion, has the same sign as r²SCAN+rVV10.", "zero_point_term_to_add_eV": {"r²SCAN+rVV10": 0.04}}, {"quantity": "reaction energy", "definition": "The energy of the path's end less that of the reactants apart. It's negative where the step releases energy. The product is the minimum in which this path ends, and may not be the lowest.", "eV": {"r²SCAN+rVV10": -1.44, "HSE06-D3(BJ)": -1.82, "rev-vdW-DF2": -1.07, "RPBE": -0.23, "ωB97M-V": -1.61}, "agreement": "The slab's 4 methods with dispersion agree on the sign, and span 0.75 eV, or 52% of r²SCAN+rVV10's value. RPBE, without dispersion, has the same sign as r²SCAN+rVV10.", "zero_point_term_to_add_eV": {"r²SCAN+rVV10": 0.04}}], "rate_constants": {"about": "log₁₀ of rates in s⁻¹ over one saddle at one site, by harmonic transition-state theory. Each takes its method's energies, and r²SCAN+rVV10's quantum vibrations of the atoms that the zero-point terms cover, with those under 50 cm⁻¹ raised to that. The spread is that of the methods with dispersion. It isn't the whole error, since tunnelling, other paths, anharmonic motion and the other atoms' entropy are left out. None is given where a barrier is too low for the theory, or from a molecule that the method binds by under 3kT. They haven't been checked against measurements, and aren't rates of growth or etching.", "tables": [{"of": "From the gas over saddle 1. It's for a free site and an ideal gas at 1 Torr, and holds while adsorbed molecules mostly desorb again. None is given where they would mostly fill the site.", "rates": [{"celsius": 350, "log10_per_second": {"r²SCAN+rVV10": null, "HSE06-D3(BJ)": null, "rev-vdW-DF2": 4.2, "RPBE": -2.2, "ωB97M-V": null}}]}, {"of": "From intermediate 1 over saddle 2. The molecule can desorb instead, so this doesn't rank gases by how readily they react.", "rates": [{"celsius": 150, "log10_per_second": {"r²SCAN+rVV10": 5.1, "HSE06-D3(BJ)": 5.8, "rev-vdW-DF2": 5.1, "RPBE": 6.7, "ωB97M-V": 7.5}, "spread_in_decades": 2.4}, {"celsius": 250, "log10_per_second": {"r²SCAN+rVV10": 6.5, "HSE06-D3(BJ)": 7.1, "rev-vdW-DF2": 6.5, "RPBE": 7.8, "ωB97M-V": 8.4}, "spread_in_decades": 1.9}, {"celsius": 350, "log10_per_second": {"r²SCAN+rVV10": 7.5, "HSE06-D3(BJ)": 8.0, "rev-vdW-DF2": 7.5, "RPBE": 8.6, "ωB97M-V": 9.1}, "spread_in_decades": 1.6}]}, {"of": "Backwards from intermediate 1 over saddle 1.", "rates": [{"celsius": 150, "log10_per_second": {"r²SCAN+rVV10": -0.8, "HSE06-D3(BJ)": -3.2, "rev-vdW-DF2": 2.1, "RPBE": 3.1, "ωB97M-V": -4.5}, "spread_in_decades": 6.6}, {"celsius": 250, "log10_per_second": {"r²SCAN+rVV10": 1.9, "HSE06-D3(BJ)": -0.2, "rev-vdW-DF2": 4.2, "RPBE": 4.9, "ωB97M-V": -1.2}, "spread_in_decades": 5.4}, {"celsius": 350, "log10_per_second": {"r²SCAN+rVV10": 3.6, "HSE06-D3(BJ)": 1.9, "rev-vdW-DF2": 5.6, "RPBE": 6.2, "ωB97M-V": 1.1}, "spread_in_decades": 4.5}]}]}, "notes": ["The lowest adsorbed complex that was found, at -1.81 eV in r²SCAN+rVV10, is another form of intermediate 1, so no value counts from it.", "The ligand lands beside the reacting atom, on Mg69, and not Mg74.", "A separate search over sites and conformers found no product of this equation alone that lies more than 0.05 eV below this path's."], "states": {"about": "All of these are r²SCAN+rVV10's, unless a key names another method. An atom's number is its place in the cell, and a bonded neighbour is any atom within about 1.3 times the sum of the covalent radii, which at a saddle can be a mere contact. Energies count from the surface before the step, with any arriving gas far away. An imaginary wavenumber is from DFT's curvature along a direction that the optimiser's model gave, so its size is a lower limit. A slab's gap and edges are those of the whole thin slab at its k-points, surface states and underside included, so they aren't the material's own. Where a molecule has no bound empty level, its LUMO is a state of its box. The dipole is the whole cell's, and is positive where its positive end is on top. A bond is called parted once it's over a fifth longer than at first, so its atoms can still be bonded neighbours.", "in_order": [{"state": "the surface before the step", "is": "a minimum", "bonded_neighbours_Å": {"Mg74": "O58 2.08, O90 2.10, O89 2.10, O85 2.10, O86 2.10", "O81": "Mg65 2.10, Mg66 2.10, Mg69 2.10, Mg70 2.10, Mg33 2.12"}, "bader_charges_e": {"Mg74": 1.74, "O81": -1.74}, "gap_eV": {"r²SCAN+rVV10": 4.09, "HSE06-D3(BJ)": 4.89}, "band_edges_from_the_vacuum_eV": {"r²SCAN+rVV10": {"highest_filled": -5.45, "lowest_empty": -1.36}, "HSE06-D3(BJ)": {"highest_filled": -6.1, "lowest_empty": -1.22}}, "dipole_e_Å": 0.0}, {"state": "the arriving gas", "is": "a molecule of SOBr₂", "lengths_Å": {"S97–Br100": 2.27}, "bonded_neighbours_Å": {"S97": "O98 1.44, Br99 2.27, Br100 2.27", "Br100": "S97 2.27"}, "bader_charges_e": {"S97": 1.52, "Br100": -0.16}, "homo_lumo_gap_eV": {"r²SCAN+rVV10": 3.63, "HSE06-D3(BJ)": 4.46}}, {"state": "the path's start", "is": "a minimum", "energy_eV": -0.79, "lengths_Å": {"Br100–Mg74": 6.28, "S97–O81": 2.47, "S97–Br100": 2.32}, "other_bonds_since_the_reactants": "Mg65–Br99, Mg66–S97 and Mg66–O98 formed"}, {"state": "saddle 1", "is": "a saddle", "energy_eV": -0.65, "lengths_Å": {"Br100–Mg74": 5.36, "S97–O81": 2.02, "S97–Br100": 2.43}, "angles_deg": {"S97–Br100–Mg74": 74, "Br100–S97–O81": 142}, "imaginary_wavenumber_per_cm": 76, "bonded_neighbours_Å": {"Mg74": "O90 2.08, O89 2.09, O58 2.09, O86 2.10, O85 2.12", "O81": "S97 2.02, Mg69 2.17, Mg70 2.20, Mg65 2.22, Mg66 2.23, Mg33 2.41", "S97": "O98 1.46, O81 2.02, Br100 2.43, Br99 2.44, Mg66 2.93", "Br100": "S97 2.43"}, "bader_charges_e": {"Mg74": 1.75, "O81": -1.42, "S97": 1.59, "Br100": -0.35, "sum over the atoms from the gas": -0.43}, "gap_eV": {"r²SCAN+rVV10": 2.15, "HSE06-D3(BJ)": 2.9}, "dipole_e_Å": -0.9, "other_bonds_since_the_reactants": "Mg65–Br99, Mg66–S97 and Mg66–O98 formed"}, {"state": "intermediate 1", "is": "a minimum", "energy_eV": -1.81, "lengths_Å": {"Br100–Mg74": 3.84, "S97–O81": 1.59, "S97–Br100": 2.64}, "bonded_neighbours_Å": {"Mg74": "O90 2.08, O89 2.09, O58 2.10, O86 2.10, O85 2.14", "O81": "S97 1.59, Mg69 2.22, Mg65 2.38, Mg70 2.38, Mg66 2.52", "S97": "O98 1.47, O81 1.59, Br99 2.64, Br100 2.64, Mg66 2.92", "Br100": "S97 2.64, Mg70 2.66"}, "bader_charges_e": {"Mg74": 1.75, "O81": -1.48, "S97": 2.1, "Br100": -0.56, "sum over the atoms from the gas": -0.38}, "gap_eV": {"r²SCAN+rVV10": 2.85, "HSE06-D3(BJ)": 3.57}, "dipole_e_Å": -1.0, "other_bonds_since_the_reactants": "Mg65–Br99, Mg66–S97, Mg66–O98 and Mg70–Br100 formed, and Mg33–O81 and Mg66–O81 parted"}, {"state": "saddle 2", "is": "a saddle", "energy_eV": -1.19, "lengths_Å": {"Br100–Mg74": 2.75, "S97–O81": 1.56, "S97–Br100": 4.48}, "angles_deg": {"S97–Br100–Mg74": 89, "Br100–S97–O81": 84}, "imaginary_wavenumber_per_cm": 16, "bonded_neighbours_Å": {"Mg74": "O89 2.11, O90 2.12, O86 2.17, O85 2.19, O58 2.32, Br100 2.75", "O81": "S97 1.56, Mg69 2.26, Mg70 2.40, Mg65 2.41, Mg66 2.51", "S97": "O98 1.46, O81 1.56, Br99 2.37, Mg66 2.93", "Br100": "Mg74 2.75, Mg73 2.95"}, "bader_charges_e": {"Mg74": 1.75, "O81": -1.48, "S97": 2.13, "Br100": -0.88, "sum over the atoms from the gas": -0.37}, "gap_eV": {"r²SCAN+rVV10": 1.39, "HSE06-D3(BJ)": 2.26}, "dipole_e_Å": -0.98, "other_bonds_since_the_reactants": "Mg65–Br99, Mg66–S97, Mg66–O98 and Mg73–Br100 formed, and Mg33–O81 parted"}, {"state": "the path's end", "is": "a minimum", "energy_eV": -1.44, "lengths_Å": {"Br100–Mg74": 4.73, "S97–O81": 1.58, "S97–Br100": 3.26}, "bonded_neighbours_Å": {"Mg74": "O89 2.08, O90 2.09, O58 2.09, O85 2.10, O86 2.12", "O81": "S97 1.58, Mg69 2.31, Mg70 2.38, Mg65 2.39, Mg66 2.41", "S97": "O98 1.47, O81 1.58, Br99 2.37, Mg66 2.87", "Br100": "Mg69 2.58"}, "bader_charges_e": {"Mg74": 1.75, "O81": -1.48, "S97": 2.1, "Br100": -0.83, "sum over the atoms from the gas": -0.38}, "gap_eV": {"r²SCAN+rVV10": 1.82, "HSE06-D3(BJ)": 2.67}, "dipole_e_Å": -0.99, "other_bonds_since_the_reactants": "Mg65–Br99, Mg66–S97, Mg66–O98 and Mg69–Br100 formed, and Mg33–O81 parted"}]}, "structures": {"about": "Positions in Å of the reacting groups and the atoms that hold them, with the vacuum along +z. The minima and saddles are r²SCAN+rVV10's. The slab is periodic in its plane, so two bonded atoms may be printed a cell apart.", "the path's start": "Mg33 1.46 1.48 8.11; O58 5.91 2.96 8.12; Mg65 -0.04 -0.04 10.24; Mg66 11.80 3.00 10.26; Mg69 2.97 -0.03 10.20; Mg70 2.98 2.99 10.18; Mg73 5.92 -0.01 10.20; Mg74 5.92 2.96 10.20; O81 1.48 1.48 10.35; O85 4.43 1.48 10.24; O86 4.44 4.44 10.23; O89 7.39 1.48 10.24; O90 7.40 4.44 10.24; S97 1.32 2.05 12.75; O98 0.16 2.88 12.45; Br99 0.52 -0.06 13.18; Br100 1.81 2.64 14.93", "saddle 1": "Mg33 1.45 1.48 8.07; O58 5.91 2.96 8.12; Mg65 -0.09 -0.08 10.28; Mg66 11.77 3.03 10.28; Mg69 3.00 -0.06 10.21; Mg70 3.02 3.03 10.19; Mg73 5.93 -0.01 10.21; Mg74 5.93 2.96 10.21; O81 1.49 1.47 10.49; O85 4.42 1.48 10.24; O86 4.45 4.45 10.22; O89 7.39 1.48 10.23; O90 7.40 4.44 10.23; S97 1.36 1.75 12.48; O98 0.32 2.76 12.37; Br99 0.05 -0.21 13.15; Br100 2.56 2.72 14.36", "saddle 2": "Mg33 1.46 1.48 7.99; O58 5.91 2.97 8.11; Mg65 -0.14 -0.14 10.27; Mg66 11.71 3.10 10.32; Mg69 3.07 -0.11 10.22; Mg70 3.09 3.07 10.19; Mg73 5.94 0.05 10.38; Mg74 5.94 2.92 10.43; O81 1.56 1.40 10.99; O85 4.32 1.47 10.13; O86 4.46 4.48 10.23; O89 7.45 1.47 10.15; O90 7.40 4.45 10.24; S97 1.28 1.75 12.48; O98 0.29 2.82 12.45; Br99 0.04 -0.17 13.12; Br100 5.75 1.65 12.85", "the path's end": "Mg33 1.47 1.46 8.00; O58 5.91 2.97 8.11; Mg65 -0.13 -0.14 10.29; Mg66 11.71 3.09 10.32; Mg69 3.10 -0.14 10.53; Mg70 3.08 3.06 10.20; Mg73 5.91 -0.02 10.26; Mg74 5.93 2.96 10.20; O81 1.50 1.46 10.97; O85 4.41 1.51 10.19; O86 4.46 4.47 10.23; O89 7.40 1.48 10.23; O90 7.39 4.44 10.23; S97 1.18 1.78 12.49; O98 0.19 2.87 12.42; Br99 -0.11 -0.13 13.07; Br100 3.75 -0.15 13.02"}, "run_times": ["search for a molecule's low forms with the learned potential OrbMol-v2 (4 atoms): 17 s on 8 vCPUs (AMD EPYC).", "search for the step's paths with the learned potential PET-MAD and D3(BJ) (100 atoms): 3,300 s on 16 vCPUs (AMD EPYC).", "r²SCAN+rVV10 relaxation, with the learned potential PET-MAD choosing the steps, 8 runs (96 to 100 atoms): 37 to 206 s each on 16 vCPUs (AMD EPYC, AMD EPYC 9755, Intel Xeon, Intel Xeon 6975P-C).", "r²SCAN+rVV10 single point, with a search for lower electronic states, 13 runs (96 to 100 atoms): 38 to 81 s each on 16 vCPUs (AMD EPYC, AMD EPYC 9755, Intel Xeon).", "r²SCAN+rVV10 relaxation of a molecule in the DFT code, with the learned potential PET-MAD choosing the steps (4 atoms): 22 s on 8 vCPUs (Intel Xeon).", "r²SCAN+rVV10 single point of a molecule in the DFT code, with a search for lower electronic states (4 atoms): 30 s on 8 vCPUs (AMD EPYC 9755).", "r²SCAN+rVV10 search for saddles and their ends in the DFT code, with the learned potential PET-MAD choosing the steps (100 atoms): 4,226 s on 16 vCPUs (Intel Xeon).", "search for the lowest product with the learned potential PET-MAD and D3(BJ) (100 atoms): 307 s on 16 vCPUs (AMD EPYC).", "rev-vdW-DF2 single point of a molecule in the DFT code, with a search for lower electronic states (4 atoms): 13 s on 8 vCPUs (AMD EPYC).", "RPBE single point of a molecule in the DFT code, with a search for lower electronic states (4 atoms): 9 s on 8 vCPUs (AMD EPYC).", "HSE06-D3(BJ) single point of a molecule in the DFT code, with a search for lower electronic states (4 atoms): 25 s on 8 vCPUs (Intel Xeon).", "ωB97M-V single point of a molecule in the DFT code, with a search for lower electronic states (4 atoms): 37 s on 8 vCPUs (AMD EPYC).", "rev-vdW-DF2 single point, with a search for lower electronic states (96 atoms): 41 s on 16 vCPUs (AMD EPYC).", "RPBE single point, with a search for lower electronic states (96 atoms): 17 s on 16 vCPUs (AMD EPYC).", "HSE06-D3(BJ) single point, with a search for lower electronic states (96 atoms): 232 s on 16 vCPUs (Intel Xeon).", "ωB97M-V single point, with a search for lower electronic states (96 atoms): 993 s on 16 vCPUs (Intel Xeon).", "rev-vdW-DF2 single points on 5 structures in the DFT code, with a search for lower electronic states (100 atoms): 307 s on 16 vCPUs (AMD EPYC 9755).", "RPBE single points on 5 structures in the DFT code, with a search for lower electronic states (100 atoms): 172 s on 16 vCPUs (Intel Xeon).", "HSE06-D3(BJ) single points on 5 structures in the DFT code, with a search for lower electronic states (100 atoms): 57 s on one H100.", "ωB97M-V single points on 5 structures in the DFT code, with a search for lower electronic states (100 atoms): 117 s on one H100.", "r²SCAN+rVV10 force constants by finite differences in the DFT code, 6 runs (96 to 100 atoms): 474 to 1,248 s each on 16 vCPUs (AMD EPYC, AMD EPYC 9755, Intel Xeon, Intel Xeon 6975P-C).", "r²SCAN+rVV10 force constants by finite differences in the DFT code (4 atoms): 52 s on 8 vCPUs (AMD EPYC)."]}